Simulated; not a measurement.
{"formula": "Cs2As2Te5", "space_group": "P-1", "property": "relaxed structure and formation energy", "method": {"name": "r²SCAN+rVV10", "program": "dft"}, "notes": ["The values with spin–orbit coupling rest on a further run, with no atom moved. All the others leave it out.", "The hull is built from a list of measured and predicted phases of these elements, in the same method. Most of those were relaxed by a learned potential and then loosely by DFT, which in a few left the potential's cell as it was.", "A label such as Te1 counts that element's sites, in the structure's order.", "The formation energy is relative to bcc Cs, grey As and trigonal Te.", "Our list of phases has no other structure of this formula, so none was compared."], "caution": "Some of these results are doubtful; see the notes after them.", "structure": {"cell": {"a": 6.649, "b": 7.707, "c": 8.077, "alpha": 71.96, "beta": 63.33, "gamma": 83.86}, "sites": [["Cs", "2i", 0.3784, 0.1443, 0.2384], ["As", "2i", 0.1208, 0.3243, 0.6672], ["Te", "1a", 0, 0, 0], ["Te", "2i", 0.1199, 0.5956, 0.8003], ["Te", "2i", 0.2853, 0.6386, 0.3144]], "relaxed_in": "r²SCAN+rVV10", "before_relaxation": {"source": "a calculated one from the Alexandria database", "space_group": "P-1", "cell": {"a": 6.905, "b": 7.681, "c": 8.267, "alpha": 71.51, "beta": 70.27, "gamma": 85.32}, "sites": [["Cs", "2i", 0.4067, 0.1758, 0.1882], ["As", "2i", 0.0958, 0.3207, 0.6829], ["Te", "1a", 0, 0, 0], ["Te", "2i", 0.1023, 0.5958, 0.8123], ["Te", "2i", 0.2728, 0.6402, 0.3527]]}}, "values": {"formation_energy_eV_per_atom": -0.44, "energy_above_hull_meV_per_atom": 93, "cohesive_energy_eV_per_atom": 2.68, "band_gap_eV": 0.42, "gap_is_direct": false, "least_direct_gap_eV": 0.55, "density_g_per_cm3": 4.98, "volume_Å3_per_atom": 39.04, "magnetic_order": "none", "formation_energy_with_spin_orbit_eV_per_atom": -0.439, "band_gap_with_spin_orbit_eV": 0.36, "least_direct_gap_with_spin_orbit_eV": 0.5, "dimensions_of_bonding": 3, "is_polar": false, "nearest_neighbours_Å": {"As–Te": 2.63, "Cs–As": 3.74}, "neighbours": {"Cs": "1 As at 3.74 Å and 7 Te at 3.77 to 4.19 Å [3 more Te at 4.81 to 4.91 Å]", "As": "4 Te (2 at 2.63, 1 at 2.91 and 1 at 2.95 Å) and 1 Cs at 3.74 Å", "Te1": "2 As at 2.91 Å (180° apart) and 4 Cs (2 at 3.90 and 2 at 4.19 Å)", "Te2": "1 As at 2.63 Å, 1 Te at 2.84 Å (As–Te–Te 97°) and 2 Cs at 3.77 and 3.92 Å", "Te3": "2 As at 2.63 and 2.95 Å (90° apart) and 3 Cs (1 at 3.83, 1 at 3.87 and 1 at 3.98 Å)"}, "lowest_mixture_of_other_formulas": [{"formula": "Cs2Te5", "space_group": "Cmcm", "share_of_atoms": 0.778, "formation_energy_eV_per_atom": -0.686, "structure_is_from": "the Materials Project"}, {"formula": "As", "share_of_atoms": 0.222}], "energy_above_that_mixture_meV_per_atom": 93}, "notes_on_the_results": {"notes": ["DFT reaches this structure both by itself and after a learned potential has taken the relaxation's first steps. No distortion of lower symmetry was looked for, except any that an order of spins or orbitals brings, so the crystal may be unstable against one.", "With a gap as narrow as this crystal's, r²SCAN+rVV10 can put the wrong valley lowest, as it does in Ge.", "No moments survive from a start with parallel spins.", "The band gap is indirect, from Γ to the zone-boundary point k = (0, 0.5, 0). The least direct gap lies at the zone-boundary point k = (0, 0.5, 0). Here k is in the reciprocal axes of the conventional cell.", "In r²SCAN+rVV10, a gap as narrow as this crystal's is often half the real one, or less."], "on_the_method": {"known_error": "On compounds with a large volume per atom in our tests, it missed measured formation enthalpies by 0.06 eV per atom and volumes by 1.7% on average. Its competing phases and elements may have used any of our builds. Put on one zero, their energies agreed within 0.13 meV per atom in nine of ten, but about one magnetic run in fifty ended in another state."}}, "run_times": {"relaxation_and_ground_state": ["The learned potential PET-MAD, first guess at the structure, which DFT may not use (9 atoms): 13 s on 4 vCPUs (Intel Xeon).", "r²SCAN+rVV10 single point, 2 runs (9 atoms, 36 k-points, spin-polarised): 8 to 10 s each on 16 vCPUs (Intel Xeon).", "r²SCAN+rVV10 single point (9 atoms, 36 k-points): 10 s on 4 vCPUs (Intel Xeon).", "r²SCAN+rVV10 relaxation, 5 runs (9 atoms): from 9 s (36 k-points, 4 steps) to 50 s (60 k-points, 18 steps) on 16 vCPUs (Intel Xeon), summing to 2.5 min.", "r²SCAN+rVV10 single point with band energies, 3 runs (9 atoms, 80 k-points): from 11 s (bands at 15 k-points) to 20 s (bands at 214 k-points) on 16 vCPUs (Intel Xeon), summing to 49 s.", "r²SCAN+rVV10+SOC single point with band energies (9 atoms, 36 k-points, bands at 11 k-points): 20 s on 16 vCPUs (Intel Xeon).", "Together these used 65 vCPU-minutes."]}}